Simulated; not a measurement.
{"formula": "TaMnP", "space_group": "Pnma", "property": "surface energy and work function", "of": {"face": "(1 1 2)", "termination": "MnP2, with Ta at 0.30 Å beneath it as cut"}, "method": {"name": "r²SCAN on a slab", "program": "dft", "known_error": "In our r²SCAN tests on four faces of Fe and Ni, work functions were 0.25 to 1.0 eV too low, and Fe's mean surface energy matched measurement; other magnets' are untested."}, "notes": ["The slab was started in the crystal's magnetic order, and no other was tried at the face.", "The surface stress is rough: in our test on one face of a metal, it went from 0.8 to 1.9 N/m with the mesh and the thickness.", "The moments are sizes, for each element's outermost atoms, however deep those lie. Each is within a sphere whose radius is about 0.4 of its atom's shortest bond, so a change in that bond at the face changes the value by that alone.", "The slab is bare and stoichiometric. A learned potential (PET-OMat) chose its cut and starting positions, from which r²SCAN relaxed it. A reconstruction may have been missed, and no other thickness was tried.", "The values leave out spin–orbit coupling.", "The remaining notes are on the crystal's structure and ground state.", "r²SCAN can give a metal moments that are too large, or that the real one lacks, and can choose the wrong order."], "values": {"surface_energy_J_per_m2": 1.9, "work_function_eV": 4.22, "tensile_surface_stress_averaged_over_directions_N_per_m": 1.3, "outer_atoms_move_out_from_slab_middle_A": {"P": 0.07, "Mn": -0.03}, "moment_within_spheres_of_topmost_atoms_μB": {"Mn": 3.05}, "their_moment_within_spheres_in_the_crystal_μB": {"Mn": 2.31}}, "structure": {"cell": {"a": 6.187, "b": 3.489, "c": 7.361}, "sites": [["Ta", "4c", 0.033, 0.25, 0.1664], ["Mn", "4c", 0.1398, 0.25, 0.5614], ["P", "4c", 0.2676, 0.25, 0.8673]], "relaxed_in": "r²SCAN", "starting_structure": "a calculated one from the Materials Project", "slab": {"atoms": 60, "thickness_A": 11.7, "surface_cell": {"a": 7.1, "b": 10.23, "gamma": 111.1}}}, "ground_state": {"method": "r²SCAN", "program": "dft", "energy_above_hull_meV_per_atom": 0, "magnetic_order": "antiferromagnetic"}, "notes_on_the_results": {"notes": ["The cut breaks 20.6 Ta–Mn (2.78 to 2.98 Å), 14.7 Ta–P (2.56 to 2.64 Å), 8.8 Mn–P (2.33 to 2.39 Å), 5.9 Ta–Ta (3.03 to 3.33 Å) and 2.9 Mn–Mn (2.62 Å) bonds per nm², for the two new faces together."]}, "run_times": {"this_property": ["The learned potential PET-OMat, first guess at the structure, which DFT may not use (12 atoms): 14 s on 4 vCPUs (Intel Xeon).", "The learned potential PET-OMat, screening and relaxations of candidate slabs, 3 runs (at most 96 atoms): from 45 s (1 face) to 3.5 min (13 faces) on 16 vCPUs (AMD EPYC), summing to 5.1 min.", "r²SCAN relaxation in a fixed cell, 4 runs (spin-polarised, cell with vacuum): from 61 s (24 atoms, 66 k-points, 7 steps) to 4.1 min (48 atoms, 33 k-points, 7 steps) on 16 vCPUs (AMD EPYC), summing to 11 min.", "r²SCAN single point, 8 runs (spin-polarised): from 33 s (12 atoms, 1,296 k-points) to 3.9 min (48 atoms, 64 k-points, cell with vacuum) on 16 vCPUs, summing to 15 min.", "Together these used 8.4 vCPU-hours.", "These runs were for 4 cuts of its faces together."]}}